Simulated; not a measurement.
{"formula": "Ca3Ni6P5", "space_group": "Pmmn", "property": "electric field gradients and quadrupole couplings", "method": {"name": "r²SCAN", "program": "our DFT code", "known_error": "In our tests on 74 crystals, 83 quadrupole couplings of various elements lay typically 10% from the measured ones, and within 25% four times in five, though small ones can be far off."}, "notes": ["The gradients are for atoms at rest. Vzz is the tensor's principal value of largest size. A coupling is the size of eQVzz/h, for the isotope's tabulated quadrupole moment Q (Stone, IAEA, INDC(NDS)-0833, 2021). A site's number counts its element's sites in the structure's order.", "The gradient at Ni1, Ni2, Ni3 and Ni4 is less sure than the known error says. In our repeats of gradients over 0.3 × 10²¹ V/m² that passed our other checks, our DFT code's and VASP's sizes differed by over a quarter at 17 of 48 sites of Ni and 12 of 44 of Ir, against 4% of all others."], "caution": "Some of these results are doubtful; see the notes after them.", "structure": {"origin_choice": 2, "cell": {"a": 3.732, "b": 11.5, "c": 9.549}, "sites": [["Ca", "2a", 0.25, 0.25, 0.2446], ["Ca", "4e", 0.25, 0.5966, 0.2485], ["Ni", "2b", 0.25, 0.75, 0.0038], ["Ni", "2b", 0.25, 0.75, 0.5228], ["Ni", "4e", 0.25, 0.078, 0.4896], ["Ni", "4e", 0.25, 0.5587, 0.8914], ["P", "2a", 0.25, 0.25, 0.6009], ["P", "4e", 0.25, 0.1234, 0.9889], ["P", "4e", 0.25, 0.5758, 0.6451]], "relaxed_in": "r²SCAN", "starting_structure": "a calculated one from the Alexandria database"}, "values": {"sites": {"Ca1": {"Vzz_1e21_V_per_m2": -1.21, "asymmetry": 0.24, "Vzz_axis": "along c", "isotope": "43Ca", "quadrupole_coupling_size_MHz": 1.19, "highest_NQR_line_MHz": 0.254}, "Ca2": {"Vzz_1e21_V_per_m2": 0.92, "asymmetry": 0.26, "Vzz_axis": "along b", "isotope": "43Ca", "quadrupole_coupling_size_MHz": 0.904, "highest_NQR_line_MHz": 0.192}, "Ni1": {"Vzz_1e21_V_per_m2": 1.89, "asymmetry": 0.72, "isotope": "61Ni", "quadrupole_coupling_size_MHz": 7.39, "highest_NQR_line_MHz": 4.0}, "Ni2": {"Vzz_1e21_V_per_m2": 1.57, "asymmetry": 0.27, "isotope": "61Ni", "quadrupole_coupling_size_MHz": 6.15, "highest_NQR_line_MHz": 3.11}, "Ni3": {"Vzz_1e21_V_per_m2": 1.48, "asymmetry": 0.52, "isotope": "61Ni", "quadrupole_coupling_size_MHz": 5.81, "highest_NQR_line_MHz": 3.03}, "Ni4": {"Vzz_1e21_V_per_m2": 1.85, "asymmetry": 0.69, "isotope": "61Ni", "quadrupole_coupling_size_MHz": 7.26, "highest_NQR_line_MHz": 3.91}, "P1": {"Vzz_1e21_V_per_m2": 0.32, "asymmetry": 0.95}, "P2": {"Vzz_1e21_V_per_m2": 4.22, "asymmetry": 0.49}, "P3": {"Vzz_1e21_V_per_m2": 1.11, "asymmetry": 0.83}}}, "ground_state": {"method": "r²SCAN", "program": "our DFT code", "energy_above_hull_meV_per_atom": 54, "magnetic_order": "none"}, "notes_on_the_results": {"notes": ["At Ni1, Ni2, Ni3, Ni4, P1, P2 and P3, a coarser mesh of k-points may change the gradient by up to a quarter, or by 0.04 × 10²¹ V/m² where it is small.", "Where the asymmetry is near 1, Vzz's sign and axis say little."]}, "run_times": {"this_property": ["Our DFT code, r²SCAN single point with electric field gradients, 2 runs (28 atoms): 16 s (144 k-points) and 25 s (240 k-points) on 16 vCPUs (AMD EPYC)."]}}